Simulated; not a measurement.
{"formula": "LaIr2Ga5", "space_group": "Immm", "property": "orbital make-up of the electronic states", "method": {"name": "r²SCAN, with Löwdin's projections of the states", "program": "our DFT code", "known_error": "In our tests on 61 crystals, our DFT code and VASP agreed within 0.05 eV on a centre and 1 point on a share nine times in ten, but another choice of orbitals often changes a share by 10 to 60% of itself, and typically moves a centre by 0.1 eV, or by 0.3 for an early metal's d and 0.7 for a metal's p."}, "notes": ["Our DFT code projects the states on free atoms' orbitals, made orthogonal by Löwdin's method, and our own script averages over energy, so counts and shares are approximate.", "A shell's centre is the mean energy of the middle 80% of its filled states, over all its element's atoms, and its marks are the means around their 10% and 90% points. Its count includes its share of the bonds, so a formally empty shell has one too.", "Energies are from the Fermi level, and states are counted down to −12 eV, or −17 for La 5d, Ga 4s and Ga 4p. A shell may have gaps between its marks, so its centre is a mean and needn't be a level. Weight in a distant band can pull a mark far out, and the centre too.", "Densities of states are of both spins, and are converged to about 5%, except beside narrow peaks and in dips. Those at the Fermi level are averaged over about 0.1 eV, so beside a steep edge they take in its tail.", "The rest of the states lies in shells that aren't named, such as most elements' outer s, or in no orbital, as between the atoms. Most metals' empty p shells aren't projected on, so their neighbours' counts and shares take in part of that weight.", "The d shell of La is wide enough to take in part of the neighbours' states, so its weight in the filled states and at the Fermi level can be too high.", "The f shell of La is empty in the free atom, so its count is mixed in from other states, and its weight in the filled states and at the Fermi level depends much on the projection.", "These states are calculated without spin–orbit coupling, which would split Ir 5d."], "values": {"filled_shells": {"La 5d": {"electrons_per_atom": 2.0, "centre_eV": -2.61, "lower_mark_eV": -6.9, "upper_mark_eV": -0.5}, "La 4f": {"electrons_per_atom": 0.2, "centre_eV": -1.46, "lower_mark_eV": -4.6, "upper_mark_eV": -0.2}, "Ir 5d": {"electrons_per_atom": 8.1, "centre_eV": -3.03, "lower_mark_eV": -5.2, "upper_mark_eV": -1.2}, "Ga 4s": {"electrons_per_atom": 1.1, "centre_eV": -6.83, "lower_mark_eV": -9.9, "upper_mark_eV": -2.7}, "Ga 4p": {"electrons_per_atom": 2.0, "centre_eV": -3.78, "lower_mark_eV": -8.4, "upper_mark_eV": -0.7}}, "states_at_the_fermi_level_per_eV_per_atom": 0.39, "mean_states_per_eV_per_atom_in_ranges_from_the_fermi_level": {"−1.5 to 0 eV": 0.49, "−0.3 to 0 eV": 0.42, "0 to 0.3 eV": 0.36, "0 to 1.5 eV": 0.31}, "shares_at_the_fermi_level_percent": {"Ga 4p": 41, "Ir 5d": 29, "La 5d": 13, "Ga 4s": 6, "La 4f": 4, "the rest": 6}, "states_at_the_fermi_level_per_eV_per_atom_of_its_element": {"La 5d": 0.4, "La 4f": 0.13, "Ir 5d": 0.46, "Ga 4s": 0.037, "Ga 4p": 0.26}}, "structure": {"cell": {"a": 4.1, "b": 7.146, "c": 10.095}, "sites": [["La", "2a", 0, 0, 0], ["Ir", "4j", 0.5, 0, 0.2653], ["Ga", "2d", 0.5, 0, 0.5], ["Ga", "8l", 0, 0.194, 0.3478]], "relaxed_in": "r²SCAN", "starting_structure": "a calculated one from the Alexandria database"}, "ground_state": {"method": "r²SCAN", "program": "our DFT code", "energy_above_hull_meV_per_atom": 54, "magnetic_order": "none"}, "notes_on_the_results": {"notes": ["Within 1.5 eV of the Fermi level the density of states, per eV and atom and averaged over about 0.1 eV, is highest (0.61) at −0.95 eV. Within 1.5 eV of the Fermi level it is lowest (0.25) at +1.30 eV."]}, "run_times": {"this_property": ["Our DFT code, r²SCAN single point with density of states (8 atoms, 10×10×10 k-mesh, 18×18×18 k-mesh for the density of states): 38 s on 16 vCPUs (AMD EPYC)."]}}